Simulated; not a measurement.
{"formula": "ScTa3Mn8", "space_group": "Cm", "property": "relaxed structure and formation energy", "method": {"name": "r²SCAN", "program": "dft", "known_error": "On magnetic metals in our tests, it missed measured formation enthalpies by 0.08 eV per atom and volumes by 2% on average. Its competing phases and elements may have used any of our builds. Put on one zero, their energies agreed within 0.13 meV per atom in nine of ten, but about one magnetic run in fifty ended in another state."}, "notes": ["A learned potential took the relaxation's first steps, and DFT finished it. No distortion of lower symmetry was looked for, except any that an order of spins or orbitals brings, so the crystal may be unstable against one.", "The values with spin–orbit coupling rest on a further run, with no atom moved and the spins started along c. All the others leave it out.", "The hull is built from a list of measured and predicted phases of these elements, in the same method. Most of those were relaxed by a learned potential and then loosely by DFT, which in a few left the potential's cell as it was.", "In our tests the cohesive energies of 22 transition metals missed by 0.4 eV per atom on average, and a compound carries its elements' errors in proportion.", "The states at the Fermi level are averaged over about 0.1 eV.", "A label such as Ta1 counts that element's sites, in the structure's order.", "The formation energy is relative to hcp Sc (ferromagnetic in r²SCAN, unlike the real metal; the moments lower that metal by about 40 meV per Sc atom), bcc Ta and antiferromagnetic δ-Mn (lower in r²SCAN than its usual form).", "r²SCAN can give a metal moments that are too large, or that the real one lacks, and can choose the wrong order.", "r²SCAN's large moments on Mn made several metals' volumes over 5% too large in our tests."], "caution": "Some of these results are doubtful; see the notes after them.", "structure": {"cell": {"a": 8.526, "b": 5.071, "c": 8.171, "beta": 90.12}, "sites": [["Sc", "2a", 0, 0, 0], ["Ta", "2a", 0.0036, 0, 0.6233], ["Ta", "2a", 0.3315, 0, 0.499], ["Ta", "2a", 0.3335, 0, 0.1341], ["Mn", "2a", 0.4741, 0, 0.8131], ["Mn", "2a", 0.6629, 0, 0.5688], ["Mn", "2a", 0.6712, 0, 0.0621], ["Mn", "2a", 0.8249, 0, 0.3218], ["Mn", "4b", 0.0682, 0.2469, 0.3165], ["Mn", "4b", 0.2371, 0.2469, 0.8102]], "relaxed_in": "r²SCAN", "before_relaxation": {"source": "a guess, made by putting other elements into another crystal's structure, and relaxing or resizing it with learned potentials", "space_group": "P3m1", "cell": {"a": 4.933, "c": 8.119}, "sites": [["Sc", "1a", 0, 0, 0], ["Ta", "1a", 0, 0, 0.3948], ["Ta", "1b", "1/3", "2/3", 0.5118], ["Ta", "1b", "1/3", "2/3", 0.8593], ["Mn", "1c", "2/3", "1/3", 0.4417], ["Mn", "1c", "2/3", "1/3", 0.9432], ["Mn", "3d", 0.4955, 0.5045, 0.1984], ["Mn", "3d", 0.8337, 0.1663, 0.6851]]}}, "values": {"formation_energy_eV_per_atom": -0.059, "energy_above_hull_meV_per_atom": 46, "cohesive_energy_eV_per_atom": 4.54, "band_gap_eV": 0.0, "states_at_fermi_level_per_eV_per_atom": 0.68, "unenhanced_sommerfeld_coefficient_mJ_per_K2_per_mol_of_atoms": 1.61, "density_g_per_cm3": 9.66, "volume_Å3_per_atom": 14.72, "magnetic_order": "ferrimagnetic", "kind_of_order_is_decided_in_this_method": false, "net_moment_μB_per_formula_unit": 5.41, "formation_energy_with_spin_orbit_eV_per_atom": -0.063, "band_gap_with_spin_orbit_eV": 0.0, "states_at_fermi_level_with_spin_orbit_per_eV_per_atom": 0.68, "dimensions_of_bonding": 3, "is_polar": true, "nearest_neighbours_Å": {"Mn–Mn": 2.38, "Ta–Mn": 2.8, "Sc–Mn": 2.84}, "neighbours": {"Sc": "12 Mn at 2.84 to 3.03 Å and 4 Ta (1 at 3.05, 1 at 3.08 and 2 at 3.11 Å)", "Ta1": "12 Mn at 2.80 to 3.03 Å, 3 Ta (1 at 2.98 and 2 at 3.10 Å) and 1 Sc at 3.08 Å", "Ta2": "12 Mn at 2.82 to 2.97 Å and 4 Ta (2 at 2.98 and 2 at 3.10 Å)", "Ta3": "12 Mn at 2.80 to 3.04 Å, 1 Ta at 2.98 Å and 3 Sc (1 at 3.05 and 2 at 3.11 Å)", "Mn1": "6 Mn at 2.38 to 2.64 Å, 4 Ta (1 at 2.84, 1 at 2.89 and 2 at 2.98 Å) and 2 Sc at 2.97 Å [icosahedron]", "Mn2": "6 Mn at 2.44 to 2.57 Å and 6 Ta at 2.88 to 2.97 Å [icosahedron]", "Mn3": "6 Mn (3 at 2.49, 2 at 2.60 and 1 at 2.64 Å), 3 Sc (1 at 2.85 and 2 at 2.97 Å) and 3 Ta (1 at 2.94 and 2 at 2.95 Å) [icosahedron]", "Mn4": "6 Mn at 2.42 to 2.54 Å, 5 Ta (1 at 2.89, 2 at 2.92 and 2 at 2.96 Å) and 1 Sc at 3.03 Å [icosahedron]", "Mn5": "6 Mn at 2.42 to 2.60 Å, 5 Ta at 2.80 to 2.99 Å and 1 Sc at 2.93 Å [icosahedron]", "Mn6": "6 Mn at 2.38 to 2.58 Å, 4 Ta at 2.80 to 3.04 Å and 2 Sc at 2.84 and 3.01 Å [icosahedron]"}, "lowest_mixture_of_other_formulas": [{"formula": "TaMn", "space_group": "Pm-3m", "share_of_atoms": 0.5, "formation_energy_eV_per_atom": -0.131, "structure_is_by_analogy": true}, {"formula": "Sc6Mn23", "space_group": "Fm-3m", "share_of_atoms": 0.403, "formation_energy_eV_per_atom": -0.098, "structure_is_by_analogy": true}, {"formula": "Mn", "share_of_atoms": 0.097}], "energy_above_that_mixture_meV_per_atom": 46}, "notes_on_the_results": {"notes": ["The crystal's relaxation began in space group P3m1 with 12 atoms in the primitive cell, and didn't keep that symmetry.", "Another structure of this formula, one built by analogy with a form of ScNb₃Mn₈, in space group Cm too but with its atoms arranged differently, lies 29 meV per atom below the crystal. That structure has a formation energy of −0.088 eV per atom and 14.7 Å³ per atom, and is listed with 12 atoms in its primitive cell. On its own mesh of k-points, that structure's gap is zero in r²SCAN.", "The magnetic order is undecided, since the runs disagree on how the lowest states rank.", "Against the structure on which the magnetic orders were first compared, the lowest one's relaxation strains the crystal by up to 3.5% and shifts atoms by up to 0.14 Å."]}, "run_times": {"relaxation_and_ground_state": ["The learned potential PET-OMat, first guess at the structure, which DFT may not use (12 atoms): 11 s on 4 vCPUs (AMD EPYC).", "r²SCAN single point, 2 runs (12 atoms, spin-polarised): 65 s (288 k-points, light settings) and 74 s (75 k-points) on 4 vCPUs (AMD EPYC).", "r²SCAN relaxation, with its SCF unconverged (12 atoms, 288 k-points, spin-polarised, 2 steps): 4.5 min on 16 vCPUs (AMD EPYC).", "r²SCAN relaxation (12 atoms, 288 k-points, spin-polarised, 11 steps): 20 min on 16 vCPUs (AMD EPYC).", "r²SCAN single point, 15 runs (12 atoms, 288 k-points, light settings): from 13 s to 41 s (spin-polarised) on 4 vCPUs (AMD EPYC), summing to 7.1 min.", "r²SCAN single point, 47 runs (spin-polarised): from 15 s (12 atoms, 288 k-points, light settings) to 2.9 min (12 atoms, 540 k-points) on 16 vCPUs, summing to 25 min.", "r²SCAN relaxation, 7 runs (spin-polarised): from 32 s (24 atoms, 144 k-points, 6 steps) to 1.7 min (12 atoms, 288 k-points, 7 steps) on 16 vCPUs (AMD EPYC), summing to 9.1 min.", "r²SCAN single point with band energies (12 atoms, 500 k-points, bands at 356 k-points, spin-polarised): 95 s on 16 vCPUs (AMD EPYC).", "r²SCAN single point with density of states (12 atoms, 108 k-points, 864-point k-mesh for the density of states, spin-polarised): 34 s on 16 vCPUs (AMD EPYC).", "r²SCAN+SOC single point with density of states (12 atoms, 108 k-points, 864-point k-mesh for the density of states): 2.3 min on 16 vCPUs (AMD EPYC).", "Together these used 17 vCPU-hours."]}}